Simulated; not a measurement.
{"formula": "CsLa2CuSeS3", "space_group": "Cmcm", "property": "spin–orbit splittings at the band edges", "method": {"name": "r²SCAN with spin–orbit coupling", "program": "dft", "known_error": "In our tests on 11 semiconductors with no atom heavier than tellurium, r²SCAN's split-off energies were typically 5% under the measured ones (in Carrier and Wei, arXiv:cond-mat/0403409), while its gaps are usually too narrow, and its spin splittings have had only one test against measurement (Sakano et al., arXiv:1205.3005)."}, "notes": ["The bands, and so the gap, were made self-consistent with spin–orbit coupling, with no atom moved.", "The crystal has an inversion, which with time reversal keeps every level twofold, so no band's spins are split.", "Coordinates of k are in the reciprocal axes of the conventional cell.", "The remaining notes are on the crystal's structure and ground state.", "r²SCAN+rVV10 puts Cu's and Ag's filled d levels too high, so such a compound's gap is typically 0.6 to 1.1 eV too narrow, and can close."], "values": {"r²SCAN_gap_without_the_coupling_eV": 1.21, "r²SCAN_gap_with_the_coupling_eV": 1.21, "valence_top_at": "Γ", "conduction_bottom_at": "zone-boundary point k = (0, 1, 0)", "valence_spin_splitting_meV": 0, "valence_spin_splitting_coefficient_α_eV_Å": 0, "conduction_spin_splitting_meV": 0, "conduction_spin_splitting_coefficient_α_eV_Å": 0}, "structure": {"cell": {"a": 4.207, "b": 14.701, "c": 14.278}, "sites": [["Cs", "4c", 0, 0.1112, 0.25], ["La", "8f", 0, 0.366, 0.0552], ["Cu", "4c", 0, 0.8307, 0.25], ["Se", "4c", 0, 0.4236, 0.25], ["S", "4a", 0, 0, 0], ["S", "8f", 0, 0.254, 0.6115]], "relaxed_in": "r²SCAN+rVV10", "starting_structure": "a calculated one from the Open Quantum Materials Database"}, "ground_state": {"method": "r²SCAN+rVV10", "program": "dft", "energy_above_hull_meV_per_atom": 6, "magnetic_order": "none"}, "notes_on_the_results": {"notes": ["Without the coupling, neither edge is a threefold level that lies clear of the other bands, so no split-off energy is given."]}, "run_times": {"this_property": ["r²SCAN single point, 2 runs (16 atoms): 19 s (24 k-points) and 35 s (96 k-points) on 4 vCPUs (Intel Xeon).", "r²SCAN single point with band energies (16 atoms, 24 k-points, bands at 60 k-points): 14 s on 16 vCPUs (AMD EPYC).", "r²SCAN single point with band energies, 2 runs (16 atoms, 24 k-points): 24 s (bands at 9 k-points) and 41 s (bands at 25 k-points) on 4 vCPUs (Intel Xeon).", "r²SCAN+SOC single point with band energies (16 atoms, 24 k-points, with a search for the band edges over many further k-points): 33 s on 16 vCPUs (Intel Xeon).", "Together these used 20 vCPU-minutes."]}}